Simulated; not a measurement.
{"formula": "Y3CuSn3", "space_group": "C2/m", "property": "orbital make-up of the electronic states", "method": {"name": "r²SCAN, with Löwdin's projections of the states", "program": "our DFT code", "known_error": "In our tests on 61 crystals, our DFT code and VASP agreed within 0.05 eV on a centre and 1 point on a share nine times in ten, but another choice of orbitals often changes a share by 10 to 60% of itself, and typically moves a centre by 0.1 eV, or by 0.3 for an early metal's d and 0.7 for a metal's p."}, "notes": ["Our DFT code projects the states on free atoms' orbitals, made orthogonal by Löwdin's method, and our own script averages over energy, so counts and shares are approximate.", "A shell's centre is the mean energy of the middle 80% of its filled states, over all its element's atoms, and its marks are the means around their 10% and 90% points. Its count includes its share of the bonds, so a formally empty shell has one too.", "Energies are from the Fermi level, and states are counted down to −12 eV, or −17 for Y 4d, Sn 5s and Sn 5p. A shell may have gaps between its marks, so its centre is a mean and needn't be a level. Weight in a distant band can pull a mark far out, and the centre too.", "Densities of states are of both spins, and are converged to about 5%, except beside narrow peaks and in dips. Those at the Fermi level are averaged over about 0.1 eV, so beside a steep edge they take in its tail.", "The rest of the states lies in shells that aren't named, such as most elements' outer s, or in no orbital, as between the atoms. Most metals' empty p shells aren't projected on, so their neighbours' counts and shares take in part of that weight.", "The d shell of Y is wide enough to take in part of the neighbours' states, so its weight in the filled states and at the Fermi level can be too high.", "These states are calculated without spin–orbit coupling, which would split Sn 5p."], "values": {"filled_shells": {"Y 4d": {"electrons_per_atom": 2.1, "centre_eV": -2.01, "lower_mark_eV": -6.4, "upper_mark_eV": -0.3}, "Cu 3d": {"electrons_per_atom": 9.7, "centre_eV": -3.4, "lower_mark_eV": -3.9, "upper_mark_eV": -2.6}, "Sn 5s": {"electrons_per_atom": 1.4, "centre_eV": -7.8, "lower_mark_eV": -9.3, "upper_mark_eV": -4.4}, "Sn 5p": {"electrons_per_atom": 3.1, "centre_eV": -2.6, "lower_mark_eV": -5.3, "upper_mark_eV": -0.9}}, "states_at_the_fermi_level_per_eV_per_atom": 0.44, "mean_states_per_eV_per_atom_in_ranges_from_the_fermi_level": {"−1.5 to 0 eV": 0.48, "−0.3 to 0 eV": 0.42, "0 to 0.3 eV": 0.61, "0 to 1.5 eV": 0.48}, "shares_at_the_fermi_level_percent": {"Y 4d": 69, "Sn 5p": 20, "Cu 3d": 3, "Sn 5s": 1, "the rest": 7}, "states_at_the_fermi_level_per_eV_per_atom_of_its_element": {"Y 4d": 0.7, "Cu 3d": 0.083, "Sn 5s": 0.014, "Sn 5p": 0.21}}, "structure": {"cell": {"a": 11.203, "b": 4.461, "c": 14.808, "beta": 109.61}, "sites": [["Y", "4i", 0.0305, 0, 0.3842], ["Y", "4i", 0.0964, 0, 0.9211], ["Y", "4i", 0.2393, 0, 0.2298], ["Cu", "4i", 0.2675, 0, 0.6091], ["Sn", "4i", 0.3536, 0, 0.4536], ["Sn", "4i", 0.3693, 0, 0.9235], ["Sn", "4i", 0.4743, 0, 0.7633]], "relaxed_in": "r²SCAN", "starting_structure": "a calculated one from the Alexandria database"}, "ground_state": {"method": "r²SCAN", "program": "our DFT code", "energy_above_hull_meV_per_atom": 41, "magnetic_order": "none"}, "notes_on_the_results": {"notes": ["Within 1.5 eV of the Fermi level the density of states, per eV and atom and averaged over about 0.1 eV, is highest (0.78) at −0.50 eV. It stays above half of that from −0.72 to +0.78 eV. Within 1.5 eV of the Fermi level it is lowest (0.33) at +0.85 eV."]}, "run_times": {"this_property": ["Our DFT code, r²SCAN single point with density of states (14 atoms, 9×9×9 k-mesh, 16×16×16 k-mesh for the density of states): 4.2 min on 16 vCPUs (AMD EPYC)."]}}